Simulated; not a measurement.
{"material": "amorphous Mg₀.₅Si₀.₅O₁.₂₉N₀.₁₄ on 4H-SiC", "family": "amorphous insulators on GaN and silicon carbide", "design": {"channel": "4H-SiC", "host": "Si", "guest": "Mg", "share": 0.5, "nitrogen": 0.1}, "what": "one periodic stack of amorphous Mg₀.₅Si₀.₅O₁.₂₉N₀.₁₄ and 4H-SiC(0001), with two interfaces", "formula": "Mg24C120H24N8O72Si144", "method": "Quenched from the melt with the learned potential PET-MAD, and partly relaxed in r²SCAN with the channel's inner planes held. The barriers use this stack's line-up, HSE06 edges for the channel, and dielectric-dependent PBE0 edges for the vibrating glass. The channel is two mirrored halves, whose backs are capped with hydrogen and face each other across a gap.", "check_against_measurements": {"summary": "Barriers for holes were compared with 18 photoemission values from three groups, mostly of simple oxides on GaN. A change of insulator within one group's values was 0.63 eV off, against 1.03 eV for predicting no change, but among the metal oxides alone it was hardly better than predicting no change. Barriers for electrons failed the same check (1.6 eV off, no better than no change), and oxynitrides, the interface's own dipole and the other properties are unchecked.", "properties": {"barrier for holes": {"bar": "missed, with an error in a change of 0.63 eV, where 0.5 was allowed and predicting no change gives 1.03", "least_change_taken_as_resolved": "0.65 eV"}}, "failed": {"barrier for electrons": "an error in a change of 1.63 eV, against a bar of 0.50 and 1.60 for predicting no change"}}, "known_limit": "Against 12 measured cases on GaN and SiC, ten of this method's conduction edges were within about 0.8 eV, as often high as low. MgO's was about 3 eV too low, and that of an oxide of Al and Ti 1.5 eV too high. So a change in the barrier for electrons between insulators was no better than predicting none.", "caveats": ["By our own rule, a cell is partly crystallised if its cations' strongest Bragg peak is over half a perfect crystal's. Glassy ones have 0.15 to 0.4 of it, and some lie between.", "The hybrid's gaps of these glasses can miss those of real films by about 2 eV either way. Silica's is 9.9 eV against a measured 8.9 (Afanas'ev and Stesmans, 2000), and MgO's barriers on GaN are 2.3 eV for holes and 0.1 for electrons, against a measured 1.2 and 2.8 (Supardan and colleagues, 2019)."], "why_null": "On GaN, this method put the conduction edge about 3 eV too low for MgO, and 1.5 eV too high for an oxide of Al and Ti, so it gives no barrier for electrons for insulators like those.", "against_photoemission": "This very pair wasn't compared. In the check's SiO₂ on 4H-SiC, the insulator's conduction edge over the channel's valence edge is 0.13 eV above one group's measured value, and the barrier for holes is 0.88 eV above one group's measured value. Nitrogen moves the valence edge, and this design may miss by another amount.", "quench_ps": 13.8, "partly_crystallised": false, "strongest_bragg_peak_of_the_cations": 0.179, "barriers_ev": {"electrons": null, "holes": 1.28}, "r2scan_gap_at_one_k_point_ev": 0.869, "largest_force_left_ev_angstrom": 0.039, "structure_from_learned_potential": {"lattice_angstrom": [[9.228, 5.328, 0.0], [-9.228, 5.328, 0.0], [0.0, 0.0, 45.414]], "sites_fractional": [["Si", 0.9986, 0.5007, 0.604], ["Si", 0.1602, 0.8293, 0.6047], ["Si", 0.0001, 0.0109, 0.6039], ["Si", 0.1698, 0.3346, 0.6031], ["Si", 0.3259, 0.6673, 0.6031], ["Si", 0.3374, 0.1691, 0.6039], ["Si", 0.4991, 0.509, 0.6033], ["Si", 0.6677, 0.8369, 0.603], ["Si", 0.4961, 0.995, 0.604], ["Si", 0.6648, 0.337, 0.5949], ["Si", 0.8248, 0.6675, 0.6057], ["Si", 0.828, 0.1646, 0.6027], ["C", 0.1606, 0.6657, 0.5886], ["C", 0.3312, 0.9977, 0.5908], ["C", 0.1693, 0.1687, 0.5897], ["C", 0.3314, 0.5016, 0.5896], ["C", 0.4978, 0.8328, 0.5895], ["C", 0.4998, 0.3403, 0.5891], ["C", 0.6648, 0.6686, 0.5891], ["C", 0.8335, 0.0044, 0.5886], ["C", 0.6616, 0.1662, 0.5898], ["C", 0.833, 0.5038, 0.5897], ["C", 0.9947, 0.8365, 0.592], ["C", 0.9984, 0.3321, 0.5909], ["Si", 0.1657, 0.6666, 0.5479], ["Si", 0.3324, 0.9985, 0.5486], ["Si", 0.1666, 0.1664, 0.548], ["Si", 0.3331, 0.5005, 0.5479], ["Si", 0.4991, 0.833, 0.5481], ["Si", 0.4995, 0.335, 0.547], ["Si", 0.6665, 0.6672, 0.5479], ["Si", 0.8339, 0.0007, 0.5476], ["Si", 0.6655, 0.1655, 0.5471], ["Si", 0.8341, 0.502, 0.5473], ["Si", 0.9987, 0.8341, 0.549], ["Si", 0.0004, 0.3331, 0.5483], ["C", 0.1667, 0.5, 0.5342], ["C", 0.3333, 0.8333, 0.5342], ["C", 0.1667, 1.0, 0.5342], ["C", 0.3333, 0.3333, 0.5342], ["C", 0.5, 0.6667, 0.5342], ["C", 0.5, 0.1667, 0.5342], ["C", 0.6667, 0.5, 0.5342], ["C", 0.8333, 0.8333, 0.5342], ["C", 0.6667, 1.0, 0.5342], ["C", 0.8333, 0.3333, 0.5342], ["C", 0.0, 0.6667, 0.5342], ["C", 0.0, 0.1667, 0.5342], ["Si", 0.1667, 0.5, 0.4925], ["Si", 0.3333, 0.8333, 0.4925], ["Si", 0.1667, 1.0, 0.4925], ["Si", 0.3333, 0.3333, 0.4925], ["Si", 0.5, 0.6667, 0.4925], ["Si", 0.5, 0.1667, 0.4925], ["Si", 0.6667, 0.5, 0.4925], ["Si", 0.8333, 0.8333, 0.4925], ["Si", 0.6667, 1.0, 0.4925], ["Si", 0.8333, 0.3333, 0.4925], ["Si", 0.0, 0.6667, 0.4925], ["Si", 0.0, 0.1667, 0.4925], ["C", 0.1667, 0.6667, 0.4787], ["C", 0.3333, 0.0, 0.4787], ["C", 0.1667, 0.1667, 0.4787], ["C", 0.3333, 0.5, 0.4787], ["C", 0.5, 0.8333, 0.4787], ["C", 0.5, 0.3333, 0.4787], ["C", 0.6667, 0.6667, 0.4787], ["C", 0.8333, 0.0, 0.4787], ["C", 0.6667, 0.1667, 0.4787], ["C", 0.8333, 0.5, 0.4787], ["C", 0.0, 0.8333, 0.4787], ["C", 0.0, 0.3333, 0.4787], ["Si", 0.1667, 0.6667, 0.4371], ["Si", 0.3333, 0.0, 0.4371], ["Si", 0.1667, 0.1667, 0.4371], ["Si", 0.3333, 0.5, 0.4371], ["Si", 0.5, 0.8333, 0.4371], ["Si", 0.5, 0.3333, 0.4371], ["Si", 0.6667, 0.6667, 0.4371], ["Si", 0.8333, 0.0, 0.4371], ["Si", 0.6667, 0.1667, 0.4371], ["Si", 0.8333, 0.5, 0.4371], ["Si", 0.0, 0.8333, 0.4371], ["Si", 0.0, 0.3333, 0.4371], ["C", 1.0, 0.5, 0.4234], ["C", 0.1667, 0.8333, 0.4234], ["C", 0.0, 0.0, 0.4234], ["C", 0.1667, 0.3333, 0.4234], ["C", 0.3333, 0.6667, 0.4234], ["C", 0.3333, 0.1667, 0.4234], ["C", 0.5, 0.5, 0.4234], ["C", 0.6667, 0.8333, 0.4234], ["C", 0.5, 1.0, 0.4234], ["C", 0.6667, 0.3333, 0.4234], ["C", 0.8333, 0.6667, 0.4234], ["C", 0.8333, 0.1667, 0.4234], ["Si", 1.0, 0.5, 0.3817], ["Si", 0.1667, 0.8333, 0.3817], ["Si", 0.0, 0.0, 0.3817], ["Si", 0.1667, 0.3333, 0.3817], ["Si", 0.3333, 0.6667, 0.3817], ["Si", 0.3333, 0.1667, 0.3817], ["Si", 0.5, 0.5, 0.3817], ["Si", 0.6667, 0.8333, 0.3817], ["Si", 0.5, 1.0, 0.3817], ["Si", 0.6667, 0.3333, 0.3817], ["Si", 0.8333, 0.6667, 0.3817], ["Si", 0.8333, 0.1667, 0.3817], ["C", 0.1667, 0.6667, 0.3678], ["C", 0.3333, 0.0, 0.3678], ["C", 0.1667, 0.1667, 0.3678], ["C", 0.3333, 0.5, 0.3678], ["C", 0.5, 0.8333, 0.3678], ["C", 0.5, 0.3333, 0.3678], ["C", 0.6667, 0.6667, 0.3678], ["C", 0.8333, 0.0, 0.3678], ["C", 0.6667, 0.1667, 0.3678], ["C", 0.8333, 0.5, 0.3678], ["C", 0.0, 0.8333, 0.3678], ["C", 0.0, 0.3333, 0.3678], ["H", 0.1667, 0.6667, 0.3442], ["H", 0.3333, 0.0, 0.3442], ["H", 0.1667, 0.1667, 0.3442], ["H", 0.3333, 0.5, 0.3442], ["H", 0.5, 0.8333, 0.3442], ["H", 0.5, 0.3333, 0.3442], ["H", 0.6667, 0.6667, 0.3442], ["H", 0.8333, 0.0, 0.3442], ["H", 0.6667, 0.1667, 0.3442], ["H", 0.8333, 0.5, 0.3442], ["H", 0.0, 0.8333, 0.3442], ["H", 0.0, 0.3333, 0.3442], ["Si", 0.0006, 0.4997, 0.0006], ["Si", 0.1717, 0.8342, 0.9999], ["Si", 0.0087, 0.0069, 0.0014], ["Si", 0.1742, 0.3403, 0.0005], ["Si", 0.3357, 0.6651, 0.0007], ["Si", 0.3369, 0.172, 0.001], ["Si", 0.4991, 0.5018, 0.9996], ["Si", 0.6697, 0.8366, 0.9991], ["Si", 0.495, 0.9968, 0.9989], ["Si", 0.6708, 0.3359, 0.0002], ["Si", 0.8361, 0.664, 0.0003], ["Si", 0.8367, 0.1588, 0.9974], ["C", 0.1688, 0.6668, 0.0135], ["C", 0.3337, 0.0019, 0.014], ["C", 0.1725, 0.1738, 0.0149], ["C", 0.3365, 0.5022, 0.0155], ["C", 0.5016, 0.8343, 0.0133], ["C", 0.505, 0.3373, 0.0136], ["C", 0.6695, 0.6679, 0.0121], ["C", 0.8362, 0.9988, 0.0142], ["C", 0.6683, 0.1641, 0.0109], ["C", 0.8355, 0.5001, 0.0151], ["C", 0.003, 0.833, 0.0129], ["C", 0.0002, 0.3308, 0.0122], ["Si", 0.167, 0.6668, 0.0555], ["Si", 0.3333, 0.0002, 0.0556], ["Si", 0.1678, 0.1684, 0.056], ["Si", 0.3338, 0.5001, 0.0562], ["Si", 0.5004, 0.8337, 0.0552], ["Si", 0.5009, 0.3344, 0.0554], ["Si", 0.6671, 0.667, 0.055], ["Si", 0.8334, 1.0, 0.0555], ["Si", 0.6671, 0.1658, 0.0545], ["Si", 0.8335, 0.5001, 0.0561], ["Si", 0.0004, 0.833, 0.0553], ["Si", 0.9995, 0.3322, 0.0549], ["C", 0.1667, 0.5, 0.0692], ["C", 0.3333, 0.8333, 0.0692], ["C", 0.1667, 1.0, 0.0692], ["C", 0.3333, 0.3333, 0.0692], ["C", 0.5, 0.6667, 0.0692], ["C", 0.5, 0.1667, 0.0692], ["C", 0.6667, 0.5, 0.0692], ["C", 0.8333, 0.8333, 0.0692], ["C", 0.6667, 1.0, 0.0692], ["C", 0.8333, 0.3333, 0.0692], ["C", 0.0, 0.6667, 0.0692], ["C", 0.0, 0.1667, 0.0692], ["Si", 0.1667, 0.5, 0.1109], ["Si", 0.3333, 0.8333, 0.1109], ["Si", 0.1667, 1.0, 0.1109], ["Si", 0.3333, 0.3333, 0.1109], ["Si", 0.5, 0.6667, 0.1109], ["Si", 0.5, 0.1667, 0.1109], ["Si", 0.6667, 0.5, 0.1109], ["Si", 0.8333, 0.8333, 0.1109], ["Si", 0.6667, 1.0, 0.1109], ["Si", 0.8333, 0.3333, 0.1109], ["Si", 0.0, 0.6667, 0.1109], ["Si", 0.0, 0.1667, 0.1109], ["C", 0.1667, 0.6667, 0.1248], ["C", 0.3333, 0.0, 0.1248], ["C", 0.1667, 0.1667, 0.1248], ["C", 0.3333, 0.5, 0.1248], ["C", 0.5, 0.8333, 0.1248], ["C", 0.5, 0.3333, 0.1248], ["C", 0.6667, 0.6667, 0.1248], ["C", 0.8333, 0.0, 0.1248], ["C", 0.6667, 0.1667, 0.1248], ["C", 0.8333, 0.5, 0.1248], ["C", 0.0, 0.8333, 0.1248], ["C", 0.0, 0.3333, 0.1248], ["Si", 0.1667, 0.6667, 0.1663], ["Si", 0.3333, 0.0, 0.1663], ["Si", 0.1667, 0.1667, 0.1663], ["Si", 0.3333, 0.5, 0.1663], ["Si", 0.5, 0.8333, 0.1663], ["Si", 0.5, 0.3333, 0.1663], ["Si", 0.6667, 0.6667, 0.1663], ["Si", 0.8333, 0.0, 0.1663], ["Si", 0.6667, 0.1667, 0.1663], ["Si", 0.8333, 0.5, 0.1663], ["Si", 0.0, 0.8333, 0.1663], ["Si", 0.0, 0.3333, 0.1663], ["C", 1.0, 0.5, 0.1801], ["C", 0.1667, 0.8333, 0.1801], ["C", 0.0, 0.0, 0.1801], ["C", 0.1667, 0.3333, 0.1801], ["C", 0.3333, 0.6667, 0.1801], ["C", 0.3333, 0.1667, 0.1801], ["C", 0.5, 0.5, 0.1801], ["C", 0.6667, 0.8333, 0.1801], ["C", 0.5, 1.0, 0.1801], ["C", 0.6667, 0.3333, 0.1801], ["C", 0.8333, 0.6667, 0.1801], ["C", 0.8333, 0.1667, 0.1801], ["Si", 1.0, 0.5, 0.2218], ["Si", 0.1667, 0.8333, 0.2218], ["Si", 0.0, 0.0, 0.2218], ["Si", 0.1667, 0.3333, 0.2218], ["Si", 0.3333, 0.6667, 0.2218], ["Si", 0.3333, 0.1667, 0.2218], ["Si", 0.5, 0.5, 0.2218], ["Si", 0.6667, 0.8333, 0.2218], ["Si", 0.5, 1.0, 0.2218], ["Si", 0.6667, 0.3333, 0.2218], ["Si", 0.8333, 0.6667, 0.2218], ["Si", 0.8333, 0.1667, 0.2218], ["C", 0.1667, 0.6667, 0.2357], ["C", 0.3333, 0.0, 0.2357], ["C", 0.1667, 0.1667, 0.2357], ["C", 0.3333, 0.5, 0.2357], ["C", 0.5, 0.8333, 0.2357], ["C", 0.5, 0.3333, 0.2357], ["C", 0.6667, 0.6667, 0.2357], ["C", 0.8333, 0.0, 0.2357], ["C", 0.6667, 0.1667, 0.2357], ["C", 0.8333, 0.5, 0.2357], ["C", 0.0, 0.8333, 0.2357], ["C", 0.0, 0.3333, 0.2357], ["H", 0.1667, 0.6667, 0.2592], ["H", 0.3333, 0.0, 0.2592], ["H", 0.1667, 0.1667, 0.2592], ["H", 0.3333, 0.5, 0.2592], ["H", 0.5, 0.8333, 0.2592], ["H", 0.5, 0.3333, 0.2592], ["H", 0.6667, 0.6667, 0.2592], ["H", 0.8333, 0.0, 0.2592], ["H", 0.6667, 0.1667, 0.2592], ["H", 0.8333, 0.5, 0.2592], ["H", 0.0, 0.8333, 0.2592], ["H", 0.0, 0.3333, 0.2592], ["Si", 0.6656, 0.5792, 0.8543], ["O", 0.4293, 0.1093, 0.772], ["O", 0.1386, 0.6723, 0.6981], ["Mg", 0.5059, 0.8883, 0.7615], ["O", 0.2493, 0.4577, 0.7061], ["O", 0.9561, 0.6551, 0.7422], ["N", 0.8568, 0.8925, 0.7571], ["O", 0.5123, 0.9873, 0.6409], ["O", 0.7702, 0.595, 0.8233], ["Si", 0.3778, 0.0556, 0.7372], ["O", 0.671, 0.8492, 0.9631], ["O", 0.1034, 0.3784, 0.7941], ["Si", 0.0849, 0.4948, 0.7721], ["Si", 0.6038, 0.1807, 0.7809], ["Si", 0.6819, 0.7423, 0.7575], ["Mg", 0.8838, 0.1253, 0.7604], ["O", 0.6935, 0.361, 0.9643], ["N", 0.8057, 0.6556, 0.6435], ["O", 0.6814, 0.106, 0.7632], ["Mg", 0.9941, 0.6221, 0.8891], ["Mg", 0.2211, 0.9484, 0.8745], ["Si", 0.5849, 0.7943, 0.6996], ["Si", 0.8483, 0.9085, 0.7942], ["N", 0.8149, 0.7323, 0.868], ["O", 0.0325, 0.0235, 0.9667], ["O", 0.4644, 0.9792, 0.9633], ["Si", 0.6605, 0.0627, 0.6619], ["O", 0.0492, 0.9864, 0.8684], ["O", 0.1493, 0.8084, 0.6398], ["O", 0.4863, 0.3053, 0.9152], ["O", 0.9886, 0.2979, 0.9103], ["O", 0.0537, 0.7321, 0.8473], ["O", 0.9793, 0.4927, 0.6392], ["Mg", 0.7867, 0.128, 0.8337], ["O", 0.0272, 0.8048, 0.9063], ["O", 0.1824, 0.3325, 0.6399], ["O", 0.5016, 0.5298, 0.64], ["Si", 0.3277, 0.9029, 0.9399], ["O", 0.6038, 0.1433, 0.8166], ["Mg", 0.3123, 0.6526, 0.7252], ["O", 0.8778, 0.2779, 0.861], ["N", 0.2674, 0.6093, 0.7682], ["O", 0.0005, 0.0467, 0.6409], ["O", 0.3445, 0.8177, 0.9133], ["O", 0.3539, 0.1742, 0.8663], ["O", 0.3072, 0.9929, 0.6814], ["O", 0.681, 0.9633, 0.6869], ["Mg", 0.1846, 0.1865, 0.8746], ["O", 0.3966, 0.9183, 0.7318], ["Si", 0.4939, 0.9734, 0.8297], ["Mg", 0.3039, 0.8119, 0.6677], ["O", 0.8701, 0.486, 0.6945], ["Mg", 0.3318, 0.5294, 0.8706], ["N", 0.0129, 0.4329, 0.7369], ["Si", 0.3397, 0.5141, 0.9477], ["O", 0.3086, 0.589, 0.8266], ["O", 0.6196, 0.4206, 0.866], ["O", 0.0651, 0.2138, 0.7409], ["Si", 0.6439, 0.5713, 0.6625], ["O", 0.8469, 0.1301, 0.9612], ["O", 0.1918, 0.1577, 0.6831], ["N", 0.995, 0.25, 0.6851], ["Si", 0.9998, 0.5682, 0.719], ["Si", 0.7593, 0.9734, 0.9377], ["O", 0.2025, 0.1948, 0.9175], ["O", 0.669, 0.35, 0.7734], ["Mg", 0.1308, 0.6118, 0.8307], ["O", 0.8504, 0.65, 0.963], ["Si", 0.0348, 0.3604, 0.877], ["Mg", 0.4475, 0.2055, 0.6749], ["Si", 0.9276, 0.8728, 0.8913], ["Mg", 0.8251, 0.553, 0.7792], ["Si", 0.3367, 0.1873, 0.9304], ["N", 0.5688, 0.77, 0.7362], ["O", 0.3314, 0.6473, 0.9648], ["O", 0.8428, 0.4736, 0.9149], ["O", 0.8681, 0.0618, 0.8034], ["O", 0.1797, 0.8366, 0.9628], ["O", 0.9819, 0.499, 0.9647], ["Si", 0.8396, 0.494, 0.9494], ["Mg", 0.7776, 0.2391, 0.9027], ["O", 0.8015, 0.1539, 0.6389], ["O", 0.3674, 0.1946, 0.6375], ["O", 0.2029, 0.0079, 0.7309], ["O", 0.476, 0.5061, 0.9639], ["O", 0.4236, 0.7297, 0.687], ["Si", 0.9159, 0.7444, 0.8374], ["Mg", 0.8851, 0.339, 0.6681], ["O", 0.3937, 0.443, 0.7894], ["O", 0.6108, 0.944, 0.8486], ["O", 0.1927, 0.3638, 0.964], ["O", 0.672, 0.5867, 0.7564], ["Mg", 0.5211, 0.7423, 0.8248], ["O", 0.5898, 0.1704, 0.8836], ["Si", 0.0876, 0.3327, 0.7173], ["O", 0.3476, 0.1871, 0.9657], ["Mg", 0.5135, 0.9562, 0.8887], ["O", 0.6644, 0.7042, 0.6857], ["O", 0.0051, 0.8738, 0.6912], ["O", 0.1032, 0.5362, 0.8728], ["Mg", 0.9954, 0.851, 0.7367], ["O", 0.5315, 0.6055, 0.8527], ["O", 0.6638, 0.2014, 0.6777], ["Mg", 0.9869, 0.6572, 0.6634], ["Si", 0.2839, 0.4999, 0.7946], ["Si", 0.1734, 0.0028, 0.6939], ["O", 0.9529, 0.8638, 0.8117], ["O", 0.6698, 0.7778, 0.7948], ["Mg", 0.0445, 0.1923, 0.9381], ["O", 0.3657, 0.9278, 0.8526], ["O", 0.9981, 0.5486, 0.7938], ["O", 0.474, 0.2136, 0.7208], ["O", 0.3079, 0.6601, 0.6379], ["Mg", 0.8458, 0.862, 0.6629], ["Mg", 0.9966, 0.8534, 0.9455], ["Mg", 0.6754, 0.3471, 0.709], ["O", 0.4567, 0.8687, 0.8021], ["Mg", 0.3221, 0.5297, 0.6659], ["O", 0.6757, 0.0254, 0.9163], ["Mg", 0.5056, 0.3922, 0.766], ["Si", 0.0856, 0.1964, 0.6637], ["N", 0.873, 0.9359, 0.9191], ["Si", 0.5115, 0.2647, 0.8814], ["O", 0.5922, 0.4236, 0.6798], ["O", 0.3443, 0.5211, 0.9135], ["O", 0.3083, 0.0255, 0.9212], ["O", 0.6897, 0.8537, 0.6376], ["O", 0.1608, 0.3384, 0.8626]]}, "structure_after_r2scan": {"lattice_angstrom": [[9.228, 5.328, 0.0], [-9.228, 5.328, 0.0], [0.0, 0.0, 45.414]], "sites_fractional": [["Si", 0.9981, 0.4991, 0.6041], ["Si", 0.16, 0.8282, 0.605], ["Si", 0.9999, 0.0096, 0.6039], ["Si", 0.1693, 0.3331, 0.6033], ["Si", 0.3254, 0.6657, 0.6033], ["Si", 0.3374, 0.1681, 0.6041], ["Si", 0.4987, 0.5077, 0.6033], ["Si", 0.6676, 0.8358, 0.6033], ["Si", 0.4954, 0.9936, 0.6041], ["Si", 0.6643, 0.3354, 0.5956], ["Si", 0.8244, 0.666, 0.6058], ["Si", 0.8279, 0.1634, 0.6028], ["C", 0.1606, 0.6649, 0.5887], ["C", 0.3307, 0.9967, 0.5909], ["C", 0.1692, 0.1678, 0.5897], ["C", 0.3309, 0.5003, 0.5896], ["C", 0.4975, 0.8315, 0.5897], ["C", 0.4997, 0.3392, 0.5891], ["C", 0.6644, 0.6678, 0.5891], ["C", 0.8332, 0.0032, 0.5886], ["C", 0.6614, 0.1651, 0.5897], ["C", 0.8325, 0.5024, 0.5897], ["C", 0.9947, 0.8356, 0.592], ["C", 0.9983, 0.331, 0.5909], ["Si", 0.1657, 0.6664, 0.5481], ["Si", 0.3322, 0.9981, 0.5488], ["Si", 0.1667, 0.1661, 0.5482], ["Si", 0.3331, 0.5004, 0.5481], ["Si", 0.4989, 0.8325, 0.5483], ["Si", 0.4998, 0.3349, 0.5472], ["Si", 0.6665, 0.6671, 0.5481], ["Si", 0.834, 0.0006, 0.5478], ["Si", 0.6654, 0.1654, 0.5472], ["Si", 0.8338, 0.5015, 0.5475], ["Si", 0.9986, 0.8339, 0.5492], ["Si", 0.0004, 0.3328, 0.5485], ["C", 0.1667, 0.5, 0.5342], ["C", 0.3333, 0.8333, 0.5342], ["C", 0.1667, 1.0, 0.5342], ["C", 0.3333, 0.3333, 0.5342], ["C", 0.5, 0.6667, 0.5342], ["C", 0.5, 0.1667, 0.5342], ["C", 0.6667, 0.5, 0.5342], ["C", 0.8333, 0.8333, 0.5342], ["C", 0.6667, 1.0, 0.5342], ["C", 0.8333, 0.3333, 0.5342], ["C", 0.0, 0.6667, 0.5342], ["C", 0.0, 0.1667, 0.5342], ["Si", 0.1667, 0.5, 0.4925], ["Si", 0.3333, 0.8333, 0.4925], ["Si", 0.1667, 1.0, 0.4925], ["Si", 0.3333, 0.3333, 0.4925], ["Si", 0.5, 0.6667, 0.4925], ["Si", 0.5, 0.1667, 0.4925], ["Si", 0.6667, 0.5, 0.4925], ["Si", 0.8333, 0.8333, 0.4925], ["Si", 0.6667, 1.0, 0.4925], ["Si", 0.8333, 0.3333, 0.4925], ["Si", 0.0, 0.6667, 0.4925], ["Si", 0.0, 0.1667, 0.4925], ["C", 0.1667, 0.6667, 0.4787], ["C", 0.3333, 0.0, 0.4787], ["C", 0.1667, 0.1667, 0.4787], ["C", 0.3333, 0.5, 0.4787], ["C", 0.5, 0.8333, 0.4787], ["C", 0.5, 0.3333, 0.4787], ["C", 0.6667, 0.6667, 0.4787], ["C", 0.8333, 0.0, 0.4787], ["C", 0.6667, 0.1667, 0.4787], ["C", 0.8333, 0.5, 0.4787], ["C", 0.0, 0.8333, 0.4787], ["C", 0.0, 0.3333, 0.4787], ["Si", 0.1667, 0.6667, 0.4371], ["Si", 0.3333, 0.0, 0.4371], ["Si", 0.1667, 0.1667, 0.4371], ["Si", 0.3333, 0.5, 0.4371], ["Si", 0.5, 0.8333, 0.4371], ["Si", 0.5, 0.3333, 0.4371], ["Si", 0.6667, 0.6667, 0.4371], ["Si", 0.8333, 0.0, 0.4371], ["Si", 0.6667, 0.1667, 0.4371], ["Si", 0.8333, 0.5, 0.4371], ["Si", 0.0, 0.8333, 0.4371], ["Si", 0.0, 0.3333, 0.4371], ["C", 1.0, 0.5, 0.4234], ["C", 0.1667, 0.8333, 0.4234], ["C", 0.0, 0.0, 0.4234], ["C", 0.1667, 0.3333, 0.4234], ["C", 0.3333, 0.6667, 0.4234], ["C", 0.3333, 0.1667, 0.4234], ["C", 0.5, 0.5, 0.4234], ["C", 0.6667, 0.8333, 0.4234], ["C", 0.5, 1.0, 0.4234], ["C", 0.6667, 0.3333, 0.4234], ["C", 0.8333, 0.6667, 0.4234], ["C", 0.8333, 0.1667, 0.4234], ["Si", 1.0, 0.5, 0.3817], ["Si", 0.1667, 0.8333, 0.3817], ["Si", 0.0, 0.0, 0.3817], ["Si", 0.1667, 0.3333, 0.3817], ["Si", 0.3333, 0.6667, 0.3817], ["Si", 0.3333, 0.1667, 0.3817], ["Si", 0.5, 0.5, 0.3817], ["Si", 0.6667, 0.8333, 0.3817], ["Si", 0.5, 1.0, 0.3817], ["Si", 0.6667, 0.3333, 0.3817], ["Si", 0.8333, 0.6667, 0.3817], ["Si", 0.8333, 0.1667, 0.3817], ["C", 0.1667, 0.6667, 0.3678], ["C", 0.3333, 0.0, 0.3678], ["C", 0.1667, 0.1667, 0.3678], ["C", 0.3333, 0.5, 0.3678], ["C", 0.5, 0.8333, 0.3678], ["C", 0.5, 0.3333, 0.3678], ["C", 0.6667, 0.6667, 0.3678], ["C", 0.8333, 0.0, 0.3678], ["C", 0.6667, 0.1667, 0.3678], ["C", 0.8333, 0.5, 0.3678], ["C", 0.0, 0.8333, 0.3678], ["C", 0.0, 0.3333, 0.3678], ["H", 0.1667, 0.6667, 0.3442], ["H", 0.3333, 0.0, 0.3442], ["H", 0.1667, 0.1667, 0.3442], ["H", 0.3333, 0.5, 0.3442], ["H", 0.5, 0.8333, 0.3442], ["H", 0.5, 0.3333, 0.3442], ["H", 0.6667, 0.6667, 0.3442], ["H", 0.8333, 0.0, 0.3442], ["H", 0.6667, 0.1667, 0.3442], ["H", 0.8333, 0.5, 0.3442], ["H", 0.0, 0.8333, 0.3442], ["H", 0.0, 0.3333, 0.3442], ["Si", 0.9999, 0.4981, 0.0006], ["Si", 0.1711, 0.8327, 0.0001], ["Si", 0.008, 0.0049, 0.0015], ["Si", 0.1731, 0.338, 0.0007], ["Si", 0.335, 0.6632, 0.0008], ["Si", 0.3363, 0.1702, 0.001], ["Si", 0.4984, 0.4999, 0.9997], ["Si", 0.669, 0.8347, 0.9994], ["Si", 0.4946, 0.9953, 0.9992], ["Si", 0.67, 0.3341, 0.0002], ["Si", 0.8351, 0.6621, 0.0004], ["Si", 0.8361, 0.157, 0.9975], ["C", 0.1683, 0.6653, 0.0136], ["C", 0.3333, 0.0007, 0.0142], ["C", 0.1719, 0.1719, 0.015], ["C", 0.3358, 0.5004, 0.0156], ["C", 0.5009, 0.8326, 0.0134], ["C", 0.5043, 0.3356, 0.0137], ["C", 0.6687, 0.6662, 0.0123], ["C", 0.8358, 0.9972, 0.0144], ["C", 0.6679, 0.1627, 0.011], ["C", 0.8348, 0.4986, 0.0152], ["C", 0.0023, 0.8313, 0.0131], ["C", 0.9998, 0.3296, 0.0123], ["Si", 0.1669, 0.6664, 0.0553], ["Si", 0.3331, 1.0, 0.0555], ["Si", 0.1678, 0.1682, 0.0559], ["Si", 0.3337, 0.4998, 0.0561], ["Si", 0.5002, 0.8332, 0.0551], ["Si", 0.5008, 0.3342, 0.0553], ["Si", 0.6669, 0.6666, 0.0549], ["Si", 0.8334, 0.9997, 0.0554], ["Si", 0.667, 0.1655, 0.0544], ["Si", 0.8334, 0.4999, 0.056], ["Si", 0.0003, 0.8326, 0.0552], ["Si", 0.9994, 0.3319, 0.0548], ["C", 0.1667, 0.5, 0.0692], ["C", 0.3333, 0.8333, 0.0692], ["C", 0.1667, 1.0, 0.0692], ["C", 0.3333, 0.3333, 0.0692], ["C", 0.5, 0.6667, 0.0692], ["C", 0.5, 0.1667, 0.0692], ["C", 0.6667, 0.5, 0.0692], ["C", 0.8333, 0.8333, 0.0692], ["C", 0.6667, 1.0, 0.0692], ["C", 0.8333, 0.3333, 0.0692], ["C", 0.0, 0.6667, 0.0692], ["C", 0.0, 0.1667, 0.0692], ["Si", 0.1667, 0.5, 0.1109], ["Si", 0.3333, 0.8333, 0.1109], ["Si", 0.1667, 1.0, 0.1109], ["Si", 0.3333, 0.3333, 0.1109], ["Si", 0.5, 0.6667, 0.1109], ["Si", 0.5, 0.1667, 0.1109], ["Si", 0.6667, 0.5, 0.1109], ["Si", 0.8333, 0.8333, 0.1109], ["Si", 0.6667, 1.0, 0.1109], ["Si", 0.8333, 0.3333, 0.1109], ["Si", 0.0, 0.6667, 0.1109], ["Si", 0.0, 0.1667, 0.1109], ["C", 0.1667, 0.6667, 0.1248], ["C", 0.3333, 0.0, 0.1248], ["C", 0.1667, 0.1667, 0.1248], ["C", 0.3333, 0.5, 0.1248], ["C", 0.5, 0.8333, 0.1248], ["C", 0.5, 0.3333, 0.1248], ["C", 0.6667, 0.6667, 0.1248], ["C", 0.8333, 0.0, 0.1248], ["C", 0.6667, 0.1667, 0.1248], ["C", 0.8333, 0.5, 0.1248], ["C", 0.0, 0.8333, 0.1248], ["C", 0.0, 0.3333, 0.1248], ["Si", 0.1667, 0.6667, 0.1663], ["Si", 0.3333, 0.0, 0.1663], ["Si", 0.1667, 0.1667, 0.1663], ["Si", 0.3333, 0.5, 0.1663], ["Si", 0.5, 0.8333, 0.1663], ["Si", 0.5, 0.3333, 0.1663], ["Si", 0.6667, 0.6667, 0.1663], ["Si", 0.8333, 0.0, 0.1663], ["Si", 0.6667, 0.1667, 0.1663], ["Si", 0.8333, 0.5, 0.1663], ["Si", 0.0, 0.8333, 0.1663], ["Si", 0.0, 0.3333, 0.1663], ["C", 1.0, 0.5, 0.1801], ["C", 0.1667, 0.8333, 0.1801], ["C", 0.0, 0.0, 0.1801], ["C", 0.1667, 0.3333, 0.1801], ["C", 0.3333, 0.6667, 0.1801], ["C", 0.3333, 0.1667, 0.1801], ["C", 0.5, 0.5, 0.1801], ["C", 0.6667, 0.8333, 0.1801], ["C", 0.5, 1.0, 0.1801], ["C", 0.6667, 0.3333, 0.1801], ["C", 0.8333, 0.6667, 0.1801], ["C", 0.8333, 0.1667, 0.1801], ["Si", 1.0, 0.5, 0.2218], ["Si", 0.1667, 0.8333, 0.2218], ["Si", 0.0, 0.0, 0.2218], ["Si", 0.1667, 0.3333, 0.2218], ["Si", 0.3333, 0.6667, 0.2218], ["Si", 0.3333, 0.1667, 0.2218], ["Si", 0.5, 0.5, 0.2218], ["Si", 0.6667, 0.8333, 0.2218], ["Si", 0.5, 1.0, 0.2218], ["Si", 0.6667, 0.3333, 0.2218], ["Si", 0.8333, 0.6667, 0.2218], ["Si", 0.8333, 0.1667, 0.2218], ["C", 0.1667, 0.6667, 0.2357], ["C", 0.3333, 0.0, 0.2357], ["C", 0.1667, 0.1667, 0.2357], ["C", 0.3333, 0.5, 0.2357], ["C", 0.5, 0.8333, 0.2357], ["C", 0.5, 0.3333, 0.2357], ["C", 0.6667, 0.6667, 0.2357], ["C", 0.8333, 0.0, 0.2357], ["C", 0.6667, 0.1667, 0.2357], ["C", 0.8333, 0.5, 0.2357], ["C", 0.0, 0.8333, 0.2357], ["C", 0.0, 0.3333, 0.2357], ["H", 0.1667, 0.6667, 0.2592], ["H", 0.3333, 0.0, 0.2592], ["H", 0.1667, 0.1667, 0.2592], ["H", 0.3333, 0.5, 0.2592], ["H", 0.5, 0.8333, 0.2592], ["H", 0.5, 0.3333, 0.2592], ["H", 0.6667, 0.6667, 0.2592], ["H", 0.8333, 0.0, 0.2592], ["H", 0.6667, 0.1667, 0.2592], ["H", 0.8333, 0.5, 0.2592], ["H", 0.0, 0.8333, 0.2592], ["H", 0.0, 0.3333, 0.2592], ["Si", 0.6645, 0.5739, 0.8545], ["O", 0.4264, 0.1062, 0.7724], ["O", 0.1357, 0.6686, 0.6973], ["Mg", 0.4955, 0.8744, 0.7626], ["O", 0.2478, 0.4485, 0.7061], ["O", 0.9559, 0.6515, 0.7422], ["N", 0.8526, 0.8847, 0.7573], ["O", 0.5117, 0.9862, 0.6408], ["O", 0.7682, 0.589, 0.8236], ["Si", 0.3773, 0.0521, 0.7376], ["O", 0.6712, 0.8466, 0.9635], ["O", 0.1011, 0.3721, 0.794], ["Si", 0.0877, 0.4919, 0.7721], ["Si", 0.6001, 0.1726, 0.7816], ["Si", 0.6787, 0.7344, 0.7576], ["Mg", 0.8779, 0.1153, 0.761], ["O", 0.693, 0.3587, 0.9644], ["N", 0.8048, 0.6533, 0.6436], ["O", 0.6755, 0.0952, 0.7643], ["Mg", 0.9944, 0.6175, 0.8895], ["Mg", 0.2191, 0.9439, 0.875], ["Si", 0.5828, 0.7904, 0.6998], ["Si", 0.8441, 0.9003, 0.7944], ["N", 0.8128, 0.7279, 0.8681], ["O", 0.0326, 0.021, 0.9668], ["O", 0.4633, 0.9765, 0.9637], ["Si", 0.6592, 0.0603, 0.6619], ["O", 0.0477, 0.9815, 0.8685], ["O", 0.1479, 0.806, 0.64], ["O", 0.4873, 0.3019, 0.9154], ["O", 0.9878, 0.2927, 0.9106], ["O", 0.0505, 0.7249, 0.8476], ["O", 0.9774, 0.4902, 0.6393], ["Mg", 0.783, 0.1192, 0.8343], ["O", 0.0271, 0.8008, 0.9064], ["O", 0.1825, 0.3298, 0.64], ["O", 0.5014, 0.528, 0.6401], ["Si", 0.3268, 0.8993, 0.9405], ["O", 0.5978, 0.1353, 0.8174], ["Mg", 0.316, 0.6402, 0.7259], ["O", 0.8766, 0.2708, 0.8612], ["N", 0.2714, 0.6024, 0.7688], ["O", 0.0001, 0.0447, 0.6408], ["O", 0.3436, 0.8123, 0.9143], ["O", 0.3548, 0.1703, 0.8664], ["O", 0.3066, 0.9903, 0.6815], ["O", 0.676, 0.9595, 0.6871], ["Mg", 0.1849, 0.1814, 0.8744], ["O", 0.3933, 0.9131, 0.7326], ["Si", 0.4898, 0.9659, 0.8307], ["Mg", 0.3005, 0.8064, 0.6684], ["O", 0.8688, 0.4822, 0.6948], ["Mg", 0.3303, 0.5238, 0.871], ["N", 0.0157, 0.4316, 0.7368], ["Si", 0.3383, 0.5105, 0.948], ["O", 0.305, 0.581, 0.8274], ["O", 0.6208, 0.416, 0.8663], ["O", 0.0575, 0.2048, 0.7406], ["Si", 0.6434, 0.5693, 0.6625], ["O", 0.8471, 0.1269, 0.9615], ["O", 0.1908, 0.1553, 0.6831], ["N", 0.993, 0.2467, 0.6849], ["Si", 0.0001, 0.5655, 0.719], ["Si", 0.7598, 0.9694, 0.938], ["O", 0.2027, 0.1901, 0.9175], ["O", 0.6692, 0.3429, 0.7746], ["Mg", 0.129, 0.6062, 0.8309], ["O", 0.849, 0.6475, 0.9631], ["Si", 0.0335, 0.3543, 0.8773], ["Mg", 0.451, 0.2015, 0.6749], ["Si", 0.926, 0.8677, 0.8914], ["Mg", 0.8253, 0.5469, 0.7795], ["Si", 0.3376, 0.1841, 0.9305], ["N", 0.5658, 0.7628, 0.7363], ["O", 0.3299, 0.6437, 0.965], ["O", 0.8423, 0.471, 0.9151], ["O", 0.864, 0.0531, 0.8039], ["O", 0.1788, 0.8344, 0.963], ["O", 0.9804, 0.497, 0.9648], ["Si", 0.8384, 0.4918, 0.9495], ["Mg", 0.7774, 0.2339, 0.903], ["O", 0.8003, 0.1517, 0.6389], ["O", 0.3693, 0.1935, 0.6378], ["O", 0.2028, 0.0066, 0.731], ["O", 0.4751, 0.5039, 0.9642], ["O", 0.421, 0.7232, 0.6873], ["Si", 0.9135, 0.7385, 0.8376], ["Mg", 0.8828, 0.3368, 0.6681], ["O", 0.3901, 0.4315, 0.7917], ["O", 0.608, 0.9367, 0.8492], ["O", 0.1919, 0.3605, 0.9642], ["O", 0.6679, 0.5779, 0.7567], ["Mg", 0.5174, 0.7348, 0.8253], ["O", 0.5898, 0.1655, 0.8842], ["Si", 0.0841, 0.3262, 0.7174], ["O", 0.3476, 0.1855, 0.9658], ["Mg", 0.5123, 0.9502, 0.8895], ["O", 0.6637, 0.7019, 0.6857], ["O", 0.0044, 0.8727, 0.6914], ["O", 0.1009, 0.5297, 0.8731], ["Mg", 0.9952, 0.8478, 0.737], ["O", 0.5296, 0.5992, 0.8533], ["O", 0.6622, 0.1992, 0.6776], ["Mg", 0.986, 0.6544, 0.6637], ["Si", 0.2815, 0.4908, 0.7956], ["Si", 0.1732, 0.001, 0.6942], ["O", 0.9495, 0.8566, 0.8118], ["O", 0.6651, 0.77, 0.7948], ["Mg", 0.0454, 0.1885, 0.9382], ["O", 0.3636, 0.9204, 0.8542], ["O", 0.0017, 0.5472, 0.7936], ["O", 0.4748, 0.2087, 0.7209], ["O", 0.3055, 0.6563, 0.6381], ["Mg", 0.846, 0.8601, 0.6632], ["Mg", 0.9959, 0.8513, 0.9454], ["Mg", 0.6746, 0.3478, 0.7096], ["O", 0.4491, 0.8598, 0.8033], ["Mg", 0.3191, 0.5253, 0.6659], ["O", 0.6754, 0.0209, 0.9169], ["Mg", 0.5045, 0.3839, 0.7682], ["Si", 0.0849, 0.1937, 0.6638], ["N", 0.8727, 0.9303, 0.9196], ["Si", 0.5123, 0.2603, 0.8816], ["O", 0.5919, 0.4218, 0.6799], ["O", 0.342, 0.5155, 0.9139], ["O", 0.3097, 0.0222, 0.9216], ["O", 0.6907, 0.8532, 0.6378], ["O", 0.1597, 0.3328, 0.8629]]}, "definitions": "The barrier for holes is the channel's valence edge less the insulator's, and that for electrons is the insulator's conduction edge less the channel's. By our own rule, the glass's valence edge passes over one filled level for every 20 anions, which in oxides usually puts it 0.2 to 0.7 eV under the highest, and with nitrogen can put it further. Its conduction edge passes over up to as many empty levels that are spread over fewer than ten atoms.", "run_times": ["r²SCAN and HSE06 on the channel's crystal (8 atoms): 8 s on 16 vCPUs (Intel Xeon).", "melt, quench and vibrations of the glass with PET-MAD, 6 runs (126 atoms): 2,773 to 2,915 s each on 4 vCPUs (AMD EPYC).", "r²SCAN relaxation of the glass in the DFT code, 6 runs (126 atoms): 111 to 414 s each on 16 vCPUs (AMD EPYC).", "levels of the glass in the DFT code, once with HSE06 and twice with dielectric-dependent PBE0, 6 runs (126 atoms): 285 to 457 s each on 16 vCPUs (AMD EPYC).", "melt and quench of the insulator on the channel with PET-MAD, 10 runs (296 atoms): 785 to 2,644 s each on 16 vCPUs (AMD EPYC, Intel Xeon).", "r²SCAN relaxation of the stack in the DFT code, 10 runs (392 atoms): 193 to 670 s each on 16 vCPUs (AMD EPYC, Intel Xeon)."]}